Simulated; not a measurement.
{"formula": "TaO2", "space_group": "P4_2/mnm", "property": "electric field gradients and quadrupole couplings", "method": {"name": "r²SCAN", "program": "dft", "known_error": "In our tests on 74 crystals, 83 quadrupole couplings of various elements lay typically 10% from the measured ones, and within 25% four times in five, though small ones can be far off."}, "notes": ["The gradients are for atoms at rest. Vzz is the tensor's principal value of largest size. A coupling is the size of eQVzz/h, for the isotope's tabulated quadrupole moment Q (Stone, IAEA, INDC(NDS)-0833, 2021).", "Spin–orbit coupling is left out, which can move the gradients at and beside Ta. In our tests it moved some heavy elements' by next to nothing, and Bi's in Bi₂Se₃ by over half.", "The remaining notes are on the crystal's structure and ground state.", "A real form can lie above another if it is made at high pressure or temperature. DFT can also misrank two forms, as r²SCAN puts rutile above anatase, and hcp Co above bcc."], "caution": "Some of these results are doubtful; see the notes after them.", "values": {"sites": {"Ta": {"Vzz_1e21_V_per_m2": 7.79, "asymmetry": 0.12, "isotope": "181Ta", "quadrupole_coupling_size_MHz": 597, "highest_NQR_line_MHz": 128}, "O": {"Vzz_1e21_V_per_m2": -1.87, "asymmetry": 0.9, "Vzz_axis": "at right angles to c", "isotope": "17O", "quadrupole_coupling_size_MHz": 1.16, "highest_NQR_line_MHz": 0.311}}}, "structure": {"cell": {"a": 4.963, "c": 2.852}, "sites": [["Ta", "2a", 0, 0, 0], ["O", "4f", 0.2849, 0.2849, 0]], "relaxed_in": "r²SCAN", "starting_structure": "a calculated one from the Materials Project"}, "ground_state": {"method": "r²SCAN", "program": "dft", "energy_above_hull_meV_per_atom": 84, "magnetic_order": "none"}, "notes_on_the_results": {"notes": ["By Löwdin's projections, O's p orbital along the axis of Vzz holds 1.69 electrons, and the two across it 1.64 each on average. These counts move charge from anions to cations, so they compare only between sites with like neighbours, and to about 0.03 electron. So small an imbalance says little about the gradient.", "At Ta, a coarser mesh of k-points may change the gradient by up to a quarter, or by 0.04 × 10²¹ V/m² where it is small.", "Where the asymmetry is near 1, Vzz's sign and axis say little.", "The remaining notes are on the crystal's structure and ground state.", "Another structure of this formula, in space group I4_1/a, lies 44 meV per atom below the crystal."]}, "run_times": {"this_property": ["r²SCAN single point with electric field gradients (6 atoms, 5,472 k-points): 7 s on 16 vCPUs (Intel Xeon).", "r²SCAN single point with electric field gradients (6 atoms, 2,662 k-points): 7 s on 4 vCPUs (AMD EPYC).", "r²SCAN single point (6 atoms, 1,176 k-points): 7 s on 4 vCPUs (Intel Xeon).", "Together these used 2.8 vCPU-minutes."]}}